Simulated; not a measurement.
{"molecule": "RuCpCl(CO)2", "what": "The cross section and rate for the ionisation of dicarbonylchloro(cyclopentadienyl)ruthenium by electrons, with its polarisability, in the gas", "formula": "C7H5ClO2Ru", "ligands": {"Cp": "cyclopentadienyl", "CO": "carbonyl"}, "about": "Each species is calculated as one molecule in vacuum, in its lowest form found. Molecules are chosen to fill series, and some have never been made.", "series": ["The ions of MCpCl(CO)2, in the gas", "The ions of RuCp(CO)2X, in the gas", "The ions of RuCpCl(CO)ₙ, in the gas"], "method": {"structure": "The lowest form found of the neutral, a singlet, from starts that the learned potential OrbMol-v2 proposed. It was relaxed in ωB97X-D3(BJ), in PySCF.", "cross_section": "The binary-encounter-Bethe (BEB) model of Kim and Rudd (Phys. Rev. A 50, 3954), a formula with no fitted constant, on the binding and kinetic energies of Hartree–Fock orbitals from PySCF 2.15.1. Those are in def2-TZVP. The level with the largest share (86%) of the orbital that ωB97X-D3(BJ)'s ion lacks is moved to ωB97M-V's vertical ionisation energy, as is any that lies above that, and the others keep Hartree–Fock's energies, which are often too deep. The rates depend strongly on those levels, so they're rougher than the peak. It's the total over all the ions that a collision gives, but leaves out excitation followed by autoionisation. Orbitals of like energies are listed together. Atoms beyond Ne have that basis uncontracted, and SBKJC core potentials, after Huo and Kim (Chem. Phys. Lett. 319, 576). Ionisation from those cores is left out.", "on_G₀W₀'s_levels": "The same sum, on ωB97X-D3(BJ)'s orbitals in that basis, with their binding energies from PySCF's G₀W₀ (density-fitted, by analytic continuation), and with no level moved. Each estimates a band of the photoelectron spectrum, without spin–orbit coupling, though beyond about 20 eV a real band often breaks up into satellites. Levels that DFT puts deeper than 40 eV only keep DFT's energies, and are marked so. A level's make-up is Löwdin's, in the free atoms' orbitals.", "dipole_and_polarisability": "ωB97M-V without its VV10 term, in PySCF, with all electrons in x2c-TZVPPall and diffuse functions. The polarisability is the electronic part alone, from the dipole in small static fields."}, "checks_against_measurements": ["On 1 measured peak cross section of a transition metal's compound, BEB on Hartree–Fock's levels is off by 0.30 Å² (2.0%), but that is too few to judge. BEB on G₀W₀'s levels is off by 9.7%.", "The rates, and the cross sections away from the peak, aren't checked.", "On 23 measured first photoelectron bands of transition metals' compounds (mostly closed shells), G₀W₀ is off by a mean of 0.25 eV (2.6%) and at most 0.7 eV, which passes the limit of 5% that was set beforehand. Their deeper levels aren't checked.", "On 16 measured polarisabilities (of hydrides, halides, three metallocenes and OsO4), ωB97M-V is off by a mean of 0.31 Å³ (3.6%), which passes the limit of 6% that was set beforehand, as do its trends. It had no case like this one, so this counts as unchecked."], "vertical_ionisation_energy_eV": {"ωB97M-V": 8.27, "PBE0-D3(BJ)": 8.16, "r²SCAN-D4": 8.08, "B2GP-PLYP-D3(BJ)": 8.26}, "Hartree–Fock_orbitals_[binding_eV,kinetic_eV,electrons]": [[9.4, 40.5, 2, "moved to the ionisation energy"], [9.9, 32.7, 2], [10.0, 39.8, 2], [11.0, 28.5, 2], [11.9, 38.3, 2], [12.2, 49.3, 2], [12.7, 50.6, 4], [15.2, 32.8, 2], [15.5, 36.8, 4], [16.3, 35.0, 4], [17.7, 53.0, 6], [18.2, 51.3, 4], [18.7, 48.7, 2], [20.5, 27.1, 2], [21.3, 36.5, 4], [22.3, 67.9, 4], [27.0, 14.9, 2], [27.4, 41.5, 4], [33.1, 38.7, 2], [41.4, 77.7, 4], [61.4, 59.7, 6], [88.8, 37.2, 2], [307.9, 436.0, 14], [562.4, 794.4, 4]], "BEB_cross_section_Å²": {"10 eV": 0.319, "12 eV": 1.3, "15 eV": 3.46, "20 eV": 7.63, "30 eV": 14.7, "50 eV": 21.1, "70 eV": 22.8, "100 eV": 22.7, "200 eV": 18.5, "500 eV": 11.2, "1000 eV": 6.84}, "its_peak": {"eV": 81, "Å²": 23.0}, "BEB_rate_coefficient_for_Maxwellian_electrons_m³_per_s": {"kT = 2 eV": {"value": 7e-16, "with_the_methods'_highest_and_lowest_ionisation_energies": [7e-16, 7.4e-16]}, "kT = 3 eV": {"value": 4.9e-15, "with_the_methods'_highest_and_lowest_ionisation_energies": [4.9e-15, 5.1e-15]}, "kT = 5 eV": {"value": 3e-14, "with_the_methods'_highest_and_lowest_ionisation_energies": [3e-14, 3e-14]}, "kT = 10 eV": {"value": 1.5e-13, "with_the_methods'_highest_and_lowest_ionisation_energies": [1.5e-13, 1.5e-13]}}, "on_G₀W₀'s_levels": {"G₀W₀_levels_[binding_eV,kinetic_eV,electrons,make-up]": [[8.4, 44.0, 2, "49% Cl 3p, 31% Ru 4d"], [8.8, 41.7, 2, "62% Cl 3p, 30% Ru 4d"], [9.4, 41.5, 2, "42% C 2p, 24% Ru 4d"], [10.4, 53.3, 2, "55% Ru 4d"], [10.5, 30.9, 2, "44% C 2p, 39% Cl 3p"], [10.8, 48.3, 2, "48% Ru 4d, 31% C 2p"], [10.9, 38.8, 2, "51% Cl 3p, 38% Ru 4d"], [11.5, 38.8, 2, "39% C 2p, 30% Ru 4d"], [14.0, 36.6, 4, "76% C 2p"], [14.2, 37.4, 2, "77% C 2p"], [14.8, 36.3, 4, "66% C 2p, 22% H 1s"], [15.9, 53.7, 8, "54% O 2p, 28% C 2p"], [16.1, 50.3, 4, "44% O 2p, 34% C 2p"], [18.6, 27.4, 2, "53% C 2p, 28% H 1s"], [19.0, 42.6, 4, "40% C 2p, 26% C 2s"], [19.0, 61.0, 4, "35% O 2p, 24% C 2s"], [22.6, 15.2, 2, "92% Cl 3s"], [23.6, 42.5, 4, "55% C 2s, 29% C 2p"], [28.0, 39.4, 2, "61% C 2s, 25% C 2p"], [34.9, 78.8, 4, "57% O 2s"], [54.2, 60.0, 6, "98% Ru 4p", "DFT's"], [77.7, 37.5, 2, "93% Ru 4s", "DFT's"], [281.7, 435.4, 14, "99% C 1s", "DFT's"], [525.4, 793.7, 4, "100% O 1s", "DFT's"]], "BEB_cross_section_Å²": {"10 eV": 0.548, "12 eV": 2.04, "15 eV": 4.79, "20 eV": 10.2, "30 eV": 18.5, "50 eV": 25.4, "70 eV": 27.0, "100 eV": 26.5, "200 eV": 21.4, "500 eV": 12.8, "1000 eV": 7.78}, "its_peak": {"eV": 76, "Å²": 27.1}, "BEB_rate_coefficient_for_Maxwellian_electrons_m³_per_s": {"kT = 2 eV": 1e-15, "kT = 3 eV": 6.9e-15, "kT = 5 eV": 4e-14, "kT = 10 eV": 1.9e-13}, "agreement": "Its first level, at 8.35 eV, is 1% above ωB97M-V's vertical ionisation energy without its spin–orbit shift. Its peak is 18% above that on Hartree–Fock's levels, and its rate at kT = 3 eV is 40% above theirs."}, "in_ωB97M-V": {"dipole_moment_D": 5.79, "mean_polarisability_Å³": 19.0}, "atoms_in_ωB97X-D3(BJ)_Å": "Ru 0.000 0.000 0.000; C 0.374 0.840 1.998; C -0.854 0.087 2.059; C -1.778 0.710 1.176; C -1.152 1.827 0.558; C 0.190 1.909 1.076; H 1.278 0.641 2.571; H -1.049 -0.785 2.681; H -2.773 0.336 0.940; H -1.612 2.504 -0.160; H 0.932 2.666 0.822; Cl -1.454 -1.361 -1.281; C 1.170 -1.474 0.153; O 1.873 -2.361 0.287; C 0.810 0.565 -1.610; O 1.287 0.947 -2.572", "run_times": ["ωB97X-D3(BJ) relaxations of a neutral species, with its vibrations, and its single points in four functionals and with spin–orbit coupling, and its ions at that structure, its Hartree–Fock orbitals and its dipole in small fields, in PySCF (16 atoms): 968 s on 16 vCPUs (AMD EPYC).", "ωB97X-D3(BJ) single points of a neutral and its cation, with the neutral's Hartree–Fock orbitals and G0W0 levels, in PySCF (16 atoms): 288 s on 16 vCPUs (Intel Xeon)."]}